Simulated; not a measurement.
{"series": "Ions by the loss of OH from MI2(OH), in the gas", "what_changes": "the central atom, M", "about": "These values are gathered from the members' own records, and the series may have further members that aren't given here. A pair of members is compared in the methods that have both. The methods disagree on it if two put it in opposite orders, each by more than any stated margin, and it's otherwise too close to tell if one is within that margin. Signs are counted likewise. A percentage is null where the mean size is within the margin. Agreement between methods doesn't show that they're right.", "quantities": [{"quantity": "the threshold at 0 K of dissociative attachment, with the electron on what is lost, in eV", "methods_and_checks": ["A threshold is the least energy that an electron has to bring for the parts at rest, with no barrier or resonance calculated, and a negative one means that the step gives out energy. Single points in PySCF, in a triple-zeta basis with diffuse functions (quadruple zeta for CCSD(T)), on ωB97X-D3(BJ) structures, with a shared spin–orbit shift and, unless the value is vertical, zero-point energy. A member may never have been made. Each ion has the lowest form that any start reached. Other isomers weren't searched for, and may lie lower. Thresholds of attachment aren't checked against measurements."], "members": [{"member": "e⁻ + ScI2(OH) → ScI2 + OH⁻", "note": "ωB97M-V is 0.39 eV from CCSD(T) for this value, so the main value is unsure.", "ωB97M-V": 3.6, "PBE0-D3(BJ)": 3.75, "r²SCAN-D4": 3.94, "B2GP-PLYP-D3(BJ)": 3.84, "CCSD(T)": 3.99}, {"member": "e⁻ + YI2(OH) → YI2 + OH⁻", "ωB97M-V": 3.97, "PBE0-D3(BJ)": 3.89, "r²SCAN-D4": 3.94, "B2GP-PLYP-D3(BJ)": 3.75, "CCSD(T)": 3.92}, {"member": "e⁻ + LaI2(OH) → LaI2 + OH⁻", "ωB97M-V": 3.95, "PBE0-D3(BJ)": 3.79, "r²SCAN-D4": 3.78, "B2GP-PLYP-D3(BJ)": 3.61, "CCSD(T)": 3.82}], "agreement": {"margin": 0.05, "all methods": {"on_each_member's_sign": {"agree": 3, "disagree": 0}, "on_each_pair's_order": {"agree": 0, "disagree": 2, "too_close_to_tell": 1}}, "PBE0-D3(BJ) against ωB97M-V": {"on_each_member's_sign": {"agree": 3, "disagree": 0}, "on_each_pair's_order": {"agree": 1, "disagree": 0, "too_close_to_tell": 2}, "mean_difference": -0.03, "mean_absolute_difference_as_percent_of_the_mean_size": 3.4, "mean_absolute_difference_in_changes_between_members_as_percent_of_their_mean_size": 83.8}, "r²SCAN-D4 against ωB97M-V": {"on_each_member's_sign": {"agree": 3, "disagree": 0}, "on_each_pair's_order": {"agree": 0, "disagree": 1, "too_close_to_tell": 2}, "mean_difference": 0.0467, "mean_absolute_difference_as_percent_of_the_mean_size": 4.7, "mean_absolute_difference_in_changes_between_members_as_percent_of_their_mean_size": 137.8}, "B2GP-PLYP-D3(BJ) against ωB97M-V": {"on_each_member's_sign": {"agree": 3, "disagree": 0}, "on_each_pair's_order": {"agree": 0, "disagree": 2, "too_close_to_tell": 1}, "mean_difference": -0.107, "mean_absolute_difference_as_percent_of_the_mean_size": 6.9, "mean_absolute_difference_in_changes_between_members_as_percent_of_their_mean_size": 156.8}, "CCSD(T) against ωB97M-V": {"on_each_member's_sign": {"agree": 3, "disagree": 0}, "on_each_pair's_order": {"agree": 0, "disagree": 2, "too_close_to_tell": 1}, "mean_difference": 0.07, "mean_absolute_difference_as_percent_of_the_mean_size": 4.9, "mean_absolute_difference_in_changes_between_members_as_percent_of_their_mean_size": 140.5}}}, {"quantity": "the threshold at 0 K of dissociative ionisation, in eV", "methods_and_checks": ["A threshold is the least energy that an electron has to bring for the parts at rest, with no barrier or resonance calculated, and a negative one means that the step gives out energy. Single points in PySCF, in a triple-zeta basis with diffuse functions (quadruple zeta for CCSD(T)), on ωB97X-D3(BJ) structures, with a shared spin–orbit shift and, unless the value is vertical, zero-point energy. A member may never have been made. Each ion has the lowest form that any start reached. Other isomers weren't searched for, and may lie lower. The check that follows covers only the members that are marked as within it. On 16 measured thresholds of dissociative ionisation (of halomethanes, three hydrides and three carbonyls), ωB97M-V is off by a mean of 0.25 eV (2.1%), which passes the limit of 3% that was set beforehand, as do its trends."], "members": [{"member": "e⁻ + ScI2(OH) → ScI2⁺ + OH + 2 e⁻", "ωB97M-V": 12.52, "PBE0-D3(BJ)": 12.28, "r²SCAN-D4": 12.25, "B2GP-PLYP-D3(BJ)": 12.45, "CCSD(T)": 12.61}, {"member": "e⁻ + YI2(OH) → YI2⁺ + OH + 2 e⁻", "ωB97M-V": 12.16, "PBE0-D3(BJ)": 11.89, "r²SCAN-D4": 11.92, "B2GP-PLYP-D3(BJ)": 11.93, "CCSD(T)": 12.2}, {"member": "e⁻ + LaI2(OH) → LaI2⁺ + OH + 2 e⁻", "ωB97M-V": 11.55, "PBE0-D3(BJ)": 11.27, "r²SCAN-D4": 11.31, "B2GP-PLYP-D3(BJ)": 11.23, "CCSD(T)": 11.53}], "agreement": {"margin": 0.05, "all methods": {"on_each_member's_sign": {"agree": 3, "disagree": 0}, "on_each_pair's_order": {"agree": 3, "disagree": 0}}, "PBE0-D3(BJ) against ωB97M-V": {"on_each_member's_sign": {"agree": 3, "disagree": 0}, "on_each_pair's_order": {"agree": 3, "disagree": 0}, "mean_difference": -0.263, "mean_absolute_difference_as_percent_of_the_mean_size": 2.2, "mean_absolute_difference_in_changes_between_members_as_percent_of_their_mean_size": 4.1}, "r²SCAN-D4 against ωB97M-V": {"on_each_member's_sign": {"agree": 3, "disagree": 0}, "on_each_pair's_order": {"agree": 3, "disagree": 0}, "mean_difference": -0.25, "mean_absolute_difference_as_percent_of_the_mean_size": 2.1, "mean_absolute_difference_in_changes_between_members_as_percent_of_their_mean_size": 3.1}, "B2GP-PLYP-D3(BJ) against ωB97M-V": {"on_each_member's_sign": {"agree": 3, "disagree": 0}, "on_each_pair's_order": {"agree": 3, "disagree": 0}, "mean_difference": -0.207, "mean_absolute_difference_as_percent_of_the_mean_size": 1.7, "mean_absolute_difference_in_changes_between_members_as_percent_of_their_mean_size": 25.8}, "CCSD(T) against ωB97M-V": {"on_each_member's_sign": {"agree": 3, "disagree": 0}, "on_each_pair's_order": {"agree": 3, "disagree": 0}, "mean_difference": 0.0367, "mean_absolute_difference_as_percent_of_the_mean_size": 0.4, "mean_absolute_difference_in_changes_between_members_as_percent_of_their_mean_size": 11.3}}}, {"quantity": "the threshold at 0 K of dissociative attachment, with the electron on what remains, in eV", "methods_and_checks": ["A threshold is the least energy that an electron has to bring for the parts at rest, with no barrier or resonance calculated, and a negative one means that the step gives out energy. Single points in PySCF, in a triple-zeta basis with diffuse functions (quadruple zeta for CCSD(T)), on ωB97X-D3(BJ) structures, with a shared spin–orbit shift and, unless the value is vertical, zero-point energy. A member may never have been made. Each ion has the lowest form that any start reached. Other isomers weren't searched for, and may lie lower. Thresholds of attachment aren't checked against measurements."], "members": [{"member": "e⁻ + ScI2(OH) → ScI2⁻ + OH", "note": "ωB97M-V is 0.36 eV from CCSD(T) for this value, so the main value is unsure. In ωB97M-V, ScI2⁻ is a mixture of spins (⟨S²⟩ is 0.23, against 0.00 for a pure singlet), and no energy is corrected for that.", "ωB97M-V": 3.6, "PBE0-D3(BJ)": 3.7, "r²SCAN-D4": 3.8, "B2GP-PLYP-D3(BJ)": 3.94, "CCSD(T)": 3.96}, {"member": "e⁻ + YI2(OH) → YI2⁻ + OH", "ωB97M-V": 3.84, "PBE0-D3(BJ)": 3.89, "r²SCAN-D4": 4.14, "B2GP-PLYP-D3(BJ)": 3.78, "CCSD(T)": 3.85}, {"member": "e⁻ + LaI2(OH) → LaI2⁻ + OH", "ωB97M-V": 4.05, "PBE0-D3(BJ)": 3.93, "r²SCAN-D4": 3.95, "B2GP-PLYP-D3(BJ)": 3.85, "CCSD(T)": 3.93}], "agreement": {"margin": 0.05, "all methods": {"on_each_member's_sign": {"agree": 3, "disagree": 0}, "on_each_pair's_order": {"agree": 0, "disagree": 3}}, "PBE0-D3(BJ) against ωB97M-V": {"on_each_member's_sign": {"agree": 3, "disagree": 0}, "on_each_pair's_order": {"agree": 2, "disagree": 0, "too_close_to_tell": 1}, "mean_difference": 0.01, "mean_absolute_difference_as_percent_of_the_mean_size": 2.3, "mean_absolute_difference_in_changes_between_members_as_percent_of_their_mean_size": 48.9}, "r²SCAN-D4 against ωB97M-V": {"on_each_member's_sign": {"agree": 3, "disagree": 0}, "on_each_pair's_order": {"agree": 2, "disagree": 1}, "mean_difference": 0.133, "mean_absolute_difference_as_percent_of_the_mean_size": 5.2, "mean_absolute_difference_in_changes_between_members_as_percent_of_their_mean_size": 88.9}, "B2GP-PLYP-D3(BJ) against ωB97M-V": {"on_each_member's_sign": {"agree": 3, "disagree": 0}, "on_each_pair's_order": {"agree": 1, "disagree": 2}, "mean_difference": 0.0267, "mean_absolute_difference_as_percent_of_the_mean_size": 5.2, "mean_absolute_difference_in_changes_between_members_as_percent_of_their_mean_size": 120.0}, "CCSD(T) against ωB97M-V": {"on_each_member's_sign": {"agree": 3, "disagree": 0}, "on_each_pair's_order": {"agree": 1, "disagree": 1, "too_close_to_tell": 1}, "mean_difference": 0.0833, "mean_absolute_difference_as_percent_of_the_mean_size": 4.3, "mean_absolute_difference_in_changes_between_members_as_percent_of_their_mean_size": 106.7}}}]}